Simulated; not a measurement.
{"formula": "MgMnV(PO4)2F2", "space_group": "P-1", "property": "surface energy and work function", "of": {"face": "(0 0 1)", "terminations": ["half a plane of MgMn, with O at 0.57 Å beneath it as cut", "half a plane of MgMn, with O at 0.57 Å beneath it as cut"]}, "method": {"name": "r²SCAN on a slab", "program": "dft", "known_error": "In our r²SCAN tests on four faces of Fe and Ni, work functions were 0.25 to 1.0 eV too low, and Fe's mean surface energy matched measurement; other magnets' are untested."}, "notes": ["The slab was started in the crystal's magnetic order, and no other was tried at the face.", "The surface stress is rough: in our test on one face of a metal, it went from 0.8 to 1.9 N/m with the mesh and the thickness.", "The moments are sizes, for each element's outermost atoms, however deep those lie. Each is within a sphere whose radius is about 0.4 of its atom's shortest bond, so a change in that bond at the face changes the value by that alone.", "The cut leaves half of one plane on each side, and a face that ends in a whole plane can have very different values.", "The cut breaks 7.3 Mg–O (2.03 to 2.05 Å), 7.3 Mn–O (1.96 to 1.97 Å), 3.6 Mg–F (1.99 Å) and 3.6 Mn–F (2.18 Å) bonds per nm², for the two new faces together.", "The slab's two sides end in the same planes, but their atoms may lie differently, so its energy and stress are their means, and any pair of numbers has one for each.", "In r²SCAN+U (U = 1.7 eV on Mn and 1 eV on V) the crystal has a gap of 0.45 eV. Here it's relaxed and cut without the U, which our slabs keep only for closed shells, or for magnets with a clear gap. The slab's d or f electrons may still have settled in other orbitals than the crystal's, which isn't checked directly.", "The slab's atoms weren't shaken in DFT, so any distortion that orders the orbitals at the face may have been missed. In our tests with a U on six faces whose ions have a choice of orbitals, shaking lowered two surface energies, by 12 and 23%.", "The slab is bare and stoichiometric. A learned potential (PET-OMat) chose its cut and starting positions, from which r²SCAN relaxed it, with its middle held. A reconstruction may have been missed, and no other thickness was tried.", "The remaining notes are on the crystal's structure and ground state.", "Without a U, r²SCAN can turn an insulating oxide or halide with moments into a metal.", "r²SCAN can give a metal moments that are too large, or that the real one lacks, and can choose the wrong order."], "caution": "Some of these results are doubtful; see the notes after them.", "values": {"mean_surface_energy_J_per_m2": 1.11, "work_function_eV": [6.42, 6.15], "mean_tensile_surface_stress_averaged_over_directions_N_per_m": -0.5, "outer_atoms_move_out_from_slab_middle_A": [{"Mg": -1.74, "Mn": -0.91}, {"Mg": -1.82, "Mn": -0.58}], "moment_within_spheres_of_topmost_atoms_μB": [{"Mn": 4.01, "V": {"least": 0.76, "greatest": 1.23}}, {"Mn": 3.85, "V": {"least": 0.63, "greatest": 1.46}}], "their_moment_within_spheres_in_the_crystal_μB": [{"Mn": 3.59, "V": 1.32}, {"Mn": 3.59, "V": 1.32}]}, "structure": {"cell": {"a": 5.114, "b": 5.394, "c": 7.205, "alpha": 70.27, "beta": 71.11, "gamma": 90.31}, "sites": [["Mg", "1a", 0, 0, 0], ["Mn", "1c", 0, 0.5, 0], ["V", "1f", 0.5, 0, 0.5], ["P", "2i", 0.3901, 0.6138, 0.2505], ["O", "2i", 0.1875, 0.6837, 0.126], ["O", "2i", 0.306, 0.3023, 0.9109], ["O", "2i", 0.3411, 0.3176, 0.3714], ["O", "2i", 0.3439, 0.7868, 0.385], ["F", "2i", 0.1546, 0.8904, 0.7527]], "relaxed_in": "r²SCAN", "starting_structure": "a calculated one from the Materials Project", "slab": {"atoms": 60, "thickness_A": 12.7, "surface_cell": {"a": 5.11, "b": 10.79, "gamma": 89.7}}}, "ground_state": {"method": "r²SCAN", "program": "dft", "energy_above_hull_meV_per_atom": 44, "magnetic_order": "antiferromagnetic", "kind_of_order_is_decided_in_this_method": false}, "notes_on_the_results": {"notes": ["Relaxing moves Mn atoms by up to 2.3 Å, so the values are of a face that has rearranged, and may no longer end as it was cut.", "Another cut of this face gives 1.14 J/m², as the mean of its two sides.", "The remaining notes are on the crystal's structure and ground state.", "Learned potentials relaxed some other structures of this formula and put them higher, and DFT didn't calculate them, so one may still be lower.", "The magnetic order is undecided, since the lowest states are too close to rank with confidence.", "The ground state's Fermi level lies about 0.4 eV above a gap of about 1.0 eV, with 4 electrons between them for every 30 atoms, and about 0.4 eV below a gap of about 0.5 eV, with 2 holes between them for every 30 atoms."]}, "run_times": {"this_property": ["The learned potential PET-OMat, first guess at the structure, which DFT may not use (30 atoms): 10 s on 4 vCPUs (AMD EPYC).", "The learned potential PET-OMat, screening and relaxations of candidate slabs, 4 runs: from 2.2 min (at most 96 atoms, 1 face) to 11 min (at most 190 atoms, 8 faces) on 16 vCPUs, summing to 28 min.", "r²SCAN relaxation in a fixed cell, 6 runs (spin-polarised, cell with vacuum): from 4.0 min (60 atoms, 32 k-points, 11 steps) to 12 min (90 atoms, 24 k-points, 11 steps) on 16 vCPUs, summing to 41 min.", "r²SCAN single point, 9 runs (spin-polarised): from 3.4 min (30 atoms, 660 k-points) to 14 min (60 atoms, 66 k-points, cell with vacuum) on 16 vCPUs, summing to 66 min.", "Together these used 36 vCPU-hours.", "These runs were for 6 cuts of its faces together."]}}